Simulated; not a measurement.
{"formula": "La12Si6Bi", "space_group": "Im-3", "property": "plasma frequency and Fermi velocity", "method": {"name": "r²SCAN", "program": "The DFT code and BoltzTraP2 26.3.1", "known_error": "In our tests on 28 metals, its plasma frequencies missed the measured ones by 13% in the median and were mostly too high, most of all in the magnets Fe and FeSn, at 1.7 and 2.6 times the measured."}, "notes": ["BoltzTraP2 interpolated the bands from 396 irreducible k-points. The sums over the Fermi surface are at 300 K, without spin–orbit coupling. The plasma frequency is Drude's, unscreened. All electrons are taken to have one mean free path λ, which isn't calculated. Correlations that make electrons heavier are left out.", "These are the figures of the magnetic order that is given, and can change much with that order."], "caution": "The crystal's structure or ground state is in some doubt; see the notes after the results.", "values": {"plasma_frequency_eV": 1.21, "rms_fermi_velocity_1e5_m_per_s": 1.33, "resistivity_times_mean_free_path_1e-16_ohm_m2": 52.2, "spin_polarisation_of_current_percent": -2}, "structure": {"cell": {"a": 10.527}, "sites": [["La", "24g", 0, 0.1909, 0.2968], ["Si", "12e", 0.1112, 0, 0.5], ["Bi", "2a", 0, 0, 0]], "relaxed_in": "r²SCAN", "starting_structure": "a calculated one from the Alexandria database"}, "ground_state": {"method": "r²SCAN", "program": "dft", "energy_above_hull_meV_per_atom": 65, "magnetic_order": "ferromagnetic", "kind_of_order_is_decided_in_this_method": false}, "notes_on_the_results": {"notes": ["The mean plasma frequency is 0.85 eV for the majority spin and 0.87 eV for the minority spin, which add in squares. In these sums the two spins have 0.85 and 0.12 states per eV and atom, with root-mean-square velocities of 1.00 and 2.72 × 10⁵ m/s. With one relaxation time, the current's spin polarisation is 2%, in favour of the minority spin.", "The remaining notes are on the crystal's structure and ground state.", "The magnetic order is undecided, since a rougher run with opposed spins, which are slight within the atomic spheres, ended near or below parallel spins and wasn't followed up. DFT often gives a metal weak moments that the real one lacks, so this one's may not be real."]}, "run_times": {"this_property": ["r²SCAN single point with band energies, 7 runs (19 atoms, 6×6×6 k-mesh, spin-polarised): from 27 s (bands at 11 k-points) to 4.8 min (bands at 396 k-points) on 16 vCPUs, summing to 14 min.", "BoltzTraP2, band interpolation and Boltzmann transport, 4 runs (19 atoms): from 4 s (22 bands, 11 irreducible k-points) to 8 s (25 bands, 396 irreducible k-points) on 4 vCPUs, summing to 22 s.", "Together these used 3.8 vCPU-hours."]}}